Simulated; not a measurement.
{"formula": "C12H10Cl2N2Zn", "space_group": "P-1", "property": "orbital make-up of the electronic states", "method": {"name": "r²SCAN+rVV10, with Löwdin's projections of the states", "program": "our DFT code", "known_error": "In our tests on 61 crystals, our DFT code and VASP agreed within 0.05 eV on a centre and 1 point on a share nine times in ten, but another choice of orbitals often changes a share by 10 to 60% of itself, and typically moves a centre by 0.1 eV, or by 0.3 for an early metal's d and 0.7 for a metal's p."}, "notes": ["Our DFT code projects the states on free atoms' orbitals, made orthogonal by Löwdin's method, and our own script averages over energy, so counts and shares are approximate.", "A shell's centre is the mean energy of the middle 80% of its filled states, over all its element's atoms, and its marks are the means around their 10% and 90% points. Its count includes its share of the bonds, so a formally empty shell has one too.", "What a shell has below the lowest energy that is counted, as in the 2s bands of N, O and F, is left out, so its count can be short.", "In our tests against measurement (in arXiv:1505.05245 and arXiv:2007.11150), r²SCAN put the d states of Zn and Cd 1.6 to 3.2 eV too high.", "Energies are from the valence-band top, and states are counted down to −12 eV, or −17 for Zn 3d. A shell may have gaps between its marks, so its centre is a mean and needn't be a level. Weight in a distant band can pull a mark far out, and the centre too.", "The shares of the highest filled and the lowest empty state are means over any states that are degenerate with them. Those within 0.3 eV can differ, since a flatter band nearby can outweigh that state.", "The rest of the states lies in shells that aren't named, such as most elements' outer s, or in no orbital, as between the atoms. Most metals' empty p shells aren't projected on, so their neighbours' counts and shares take in part of that weight.", "The remaining notes are on the crystal's structure and ground state.", "The gap in r²SCAN+rVV10 is typically 20 to 30% too narrow, by our tests."], "caution": "The crystal's structure or ground state is in some doubt; see the notes after the results.", "structure": {"cell": {"a": 4.937, "b": 8.301, "c": 14.552, "alpha": 77.52, "beta": 93.57, "gamma": 92.7}, "sites": [["N", "2i", 0.1847, 0.3165, 0.3292], ["N", "2i", 0.1882, 0.6608, 0.1584], ["H", "2i", -0.1184, 0.2173, 0.7369], ["H", "2i", 0.1355, 0.4633, 0.424], ["H", "2i", 0.1119, 0.2792, 0.0588], ["H", "2i", 0.1344, 0.0484, 0.6756], ["H", "2i", 0.2166, 0.1518, 0.2432], ["H", "2i", 0.2423, 0.5578, 0.0442], ["H", "2i", 0.2232, 0.7151, 0.4915], ["H", "2i", 0.2386, 0.0428, 0.8298], ["H", "2i", 0.467, 0.1182, 0.5664], ["H", "2i", 0.4741, 0.096, 0.0783], ["Zn", "2i", 0.422, 0.4944, 0.2498], ["C", "2i", -0.067, 0.6503, 0.5965], ["C", "2i", -0.0596, 0.2261, 0.8087], ["C", "2i", 0.0686, 0.2618, 0.9876], ["C", "2i", 0.0806, 0.9347, 0.6528], ["C", "2i", 0.1135, 0.1746, 0.3027], ["C", "2i", 0.1279, 0.6463, 0.0694], ["C", "2i", 0.1316, 0.7521, 0.5492], ["C", "2i", 0.1386, 0.1294, 0.8612], ["C", "2i", 0.213, 0.1488, 0.9528], ["C", "2i", 0.2144, 0.8977, 0.5782], ["C", "2i", 0.4277, 0.0106, 0.5358], ["C", "2i", 0.4286, 0.059, 0.0117], ["Cl", "2i", 0.3662, 0.635, 0.8425], ["Cl", "2i", 0.5973, 0.6394, 0.3541]], "relaxed_in": "r²SCAN+rVV10", "starting_structure": "a measured one from the Crystallography Open Database"}, "values": {"filled_shells": {"N 2p": {"electrons_per_atom": 3.7, "centre_eV": -4.6, "lower_mark_eV": -9.8, "upper_mark_eV": -1.1}, "H 1s": {"electrons_per_atom": 0.7, "centre_eV": -5.79, "lower_mark_eV": -9.9, "upper_mark_eV": -3.1}, "Zn 3d": {"electrons_per_atom": 10.0, "centre_eV": -4.93, "lower_mark_eV": -5.6, "upper_mark_eV": -3.3}, "C 2p": {"electrons_per_atom": 2.8, "centre_eV": -4.9, "lower_mark_eV": -9.7, "upper_mark_eV": -1.1}, "Cl 3p": {"electrons_per_atom": 5.7, "centre_eV": -1.26, "lower_mark_eV": -3.2, "upper_mark_eV": -0.6}}, "shares_within_0.3_eV_of_the_valence_band_top_percent": {"C 2p": 82, "N 2p": 12, "Cl 3p": 5, "the rest": 1}, "shares_within_0.3_eV_of_the_conduction_band_bottom_percent": {"C 2p": 77, "N 2p": 19, "Cl 3p": 1, "the rest": 3}, "shares_of_the_highest_filled_state_percent": {"C 2p": 85, "N 2p": 9, "Cl 3p": 5, "the rest": 1}, "shares_of_the_lowest_empty_state_percent": {"C 2p": 76, "N 2p": 20, "Cl 3p": 1, "the rest": 3}}, "ground_state": {"method": "r²SCAN+rVV10", "program": "our DFT code", "energy_above_hull_meV_per_atom": 200, "magnetic_order": "none"}, "notes_on_the_results": {"notes": ["The remaining notes are on the crystal's structure and ground state.", "The crystal's relaxation moved far from the starting structure.", "Its volume ends 8% smaller and its cell's a ends 7% shorter than in the measured structure from which it began. The calculation leaves out thermal and zero-point expansion."]}, "run_times": {"this_property": ["Our DFT code, r²SCAN+rVV10 single point with density of states (54 atoms, 45 k-points, 308-point k-mesh for the density of states): 1.8 min on 16 vCPUs (AMD EPYC)."]}}